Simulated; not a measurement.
{"formula": "LaMgGa3", "space_group": "I-4m2", "property": "electric field gradients and quadrupole couplings", "method": {"name": "r²SCAN", "program": "dft", "known_error": "In our tests on 74 crystals, 83 quadrupole couplings of various elements lay typically 10% from the measured ones, and within 25% four times in five, though small ones can be far off."}, "notes": ["The gradients are for atoms at rest. Vzz is the tensor's principal value of largest size. A coupling is the size of eQVzz/h, for the isotope's tabulated quadrupole moment Q (Stone, IAEA, INDC(NDS)-0833, 2021). A site's number counts its element's sites in the structure's order."], "caution": "Some of these results are doubtful; see the notes after them.", "values": {"sites": {"La": {"Vzz_1e21_V_per_m2": 7.68, "asymmetry": 0.0, "isotope": "139La", "quadrupole_coupling_size_MHz": 38.2, "highest_NQR_line_MHz": 8.2}, "Mg": {"Vzz_1e21_V_per_m2": -1.41, "asymmetry": 0.0, "isotope": "25Mg", "quadrupole_coupling_size_MHz": 6.8, "highest_NQR_line_MHz": 2.04}, "Ga1": {"Vzz_1e21_V_per_m2": -1.57, "asymmetry": 0.0, "Vzz_axis": "along c", "isotope": "69Ga", "quadrupole_coupling_size_MHz": 6.5, "highest_NQR_line_MHz": 3.25}, "Ga2": {"Vzz_1e21_V_per_m2": -5.57, "asymmetry": 0.11, "Vzz_axis": "at right angles to c", "isotope": "69Ga", "quadrupole_coupling_size_MHz": 23.0, "highest_NQR_line_MHz": 11.5}}}, "structure": {"cell": {"a": 4.347, "c": 11.214}, "sites": [["La", "2a", 0, 0, 0], ["Mg", "2c", 0, 0.5, 0.25], ["Ga", "2d", 0, 0.5, 0.75], ["Ga", "4e", 0, 0, 0.3892]], "relaxed_in": "r²SCAN", "starting_structure": "a calculated one from the Alexandria database"}, "ground_state": {"method": "r²SCAN", "program": "dft", "energy_above_hull_meV_per_atom": 5, "magnetic_order": "none"}, "notes_on_the_results": {"notes": ["By Löwdin's projections, Ga1's p orbital along the axis of Vzz holds 0.77 electrons, and the two across it 0.81 each on average; Ga2's p orbital along the axis of Vzz holds 1.03 electrons, and the two across it 0.77 each on average. These counts move charge from anions to cations, so they compare only between sites with like neighbours, and to about 0.03 electron. In our tests such counts followed large changes of a gradient, but not always those of about 10%.", "At La and Mg, a coarser mesh of k-points may change the gradient by up to a quarter, or by 0.04 × 10²¹ V/m² where it is small."]}, "run_times": {"this_property": ["r²SCAN single point with electric field gradients, 2 runs (5 atoms): 30 s (1,728 k-points) and 55 s (4,000 k-points) on 4 vCPUs (AMD EPYC).", "r²SCAN single point (5 atoms, 864 k-points): 14 s on 4 vCPUs (AMD EPYC).", "Together these used 6.6 vCPU-minutes."]}}